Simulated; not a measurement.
{"series": "Mo(CH3NCH2)(N(CH3)2)3*, on the clean faces of conductors", "what_changes": "the face", "about": "These values are gathered from the members' own records, and the series may have further members that aren't given here. A pair of members is compared in the methods that have both. The methods disagree on it if two put it in opposite orders, each by more than any stated margin, and it's otherwise too close to tell if one is within that margin. Signs are counted likewise. A percentage is null where the mean size is within the margin. Agreement between methods doesn't show that they're right.", "quantities": [{"quantity": "the energy of Mo(solid) + 8 CH4(g) + 4 NH3(g) → Mo(CH3NCH2)(N(CH3)2)3* + 10.5 H2(g), in eV", "methods_and_checks": ["Plane-wave PAW DFT. rev-vdW-DF2 made the structures and vibrations, from starts that learned potentials proposed, and r²SCAN+rVV10, optB88-vdW and RPBE are single points on those structures. optB88-vdW is close kin to rev-vdW-DF2, so their agreement shows little, and RPBE has no dispersion, so it binds large fragments too weakly. A star marks what is adsorbed. Each fragment is alone in its cell on a clean face, where a film that grows is crowded and rough. Energies are electronic, with no zero-point energy unless they say so. Against 9 binding energies of H, O and small molecules on Ru, Rh and Ir, derived from measurements, the mean absolute error was 0.33 eV (29% of the mean size) in rev-vdW-DF2, 0.49 (43%) in r²SCAN+rVV10, 0.33 (29%) in optB88-vdW and 0.29 (25%) in RPBE. In rev-vdW-DF2, all of them were too strong. RPBE's error is mostly that of NH₃ and two alkanes, which it binds too weakly or not at all. In rev-vdW-DF2, 7 differences between them of over 0.2 eV (0.61 on average) were 25% off, and 100% had the right sign. So rev-vdW-DF2 missed our pass mark (0.2 eV and 25%, with differences under 50% off and 85% right in sign). Trends between faces are barely tested. No measured case had a halogen, a precursor or a large ligand, or was on Mo or a compound. In all 26 whole reactions that were checked against tabulated enthalpies (of metal halides, carbonyls and RuO₄), all four methods put the way from the gaseous precursor to the film too far uphill, by a mean 1.6 to 1.9 eV a molecule (47% to 57% of the mean size). Their spread doesn't show this error, and how it's shared among the steps is unknown."], "members": [{"member": "Mo(110)", "rev-vdW-DF2": 4.69, "r²SCAN+rVV10": 5.35, "optB88-vdW": 4.45, "RPBE": 9.92}, {"member": "Mo(111)", "note": "In DFT 1 of its 4 starts didn't stay whole, and the lowest of those became Mo(N(CH3)2)2* + N(CH3)2* + CH3NCH2*, so this minimum may be a high and short-lived one, whose energy is no guide to how strongly the face binds it.", "rev-vdW-DF2": 5.12, "r²SCAN+rVV10": 5.69, "optB88-vdW": 4.86, "RPBE": 10.21}, {"member": "Mo(321)", "note": "In DFT 1 of its 4 starts didn't stay whole, and the lowest of those became Mo(CH3NCH2)(N(CH3)2)* + 2 N(CH3)2*, so this minimum may be a high and short-lived one, whose energy is no guide to how strongly the face binds it.", "rev-vdW-DF2": 4.86, "r²SCAN+rVV10": 5.43, "optB88-vdW": 4.51, "RPBE": 9.5}, {"member": "Mo₃Si(110)", "rev-vdW-DF2": 6.23, "r²SCAN+rVV10": 7.15, "optB88-vdW": 5.9, "RPBE": 10.92}, {"member": "Mo₅Si₃(110)", "rev-vdW-DF2": 6.77, "r²SCAN+rVV10": 7.63, "optB88-vdW": 6.48, "RPBE": 11.72}, {"member": "hexagonal MoSi₂(10-11)", "note": "In DFT 1 of its 4 starts didn't stay whole, and the lowest of those became Mo(N(CH3)2)3* + CH3NCH2*, so this minimum may be a high and short-lived one, whose energy is no guide to how strongly the face binds it.", "rev-vdW-DF2": 6.7, "r²SCAN+rVV10": 7.29, "optB88-vdW": 6.39, "RPBE": 11.26}, {"member": "tetragonal MoSi₂(110)", "rev-vdW-DF2": 5.26, "r²SCAN+rVV10": 6.23, "optB88-vdW": 4.95, "RPBE": 10.51}, {"member": "tetragonal MoSi₂(112)", "rev-vdW-DF2": 6.28, "r²SCAN+rVV10": 7.09, "optB88-vdW": 5.8, "RPBE": 10.81}, {"member": "β-Mo₂N(001)", "rev-vdW-DF2": 5.04, "r²SCAN+rVV10": 5.59, "optB88-vdW": 4.68, "RPBE": 10.52}], "agreement": {"margin": 0.05, "all methods but RPBE": {"on_each_member's_sign": {"agree": 9, "disagree": 0}, "on_each_pair's_order": {"agree": 35, "disagree": 0, "too_close_to_tell": 1}}, "all methods": {"on_each_member's_sign": {"agree": 9, "disagree": 0}, "on_each_pair's_order": {"agree": 32, "disagree": 2, "too_close_to_tell": 2}}, "r²SCAN+rVV10 against rev-vdW-DF2": {"on_each_member's_sign": {"agree": 9, "disagree": 0}, "on_each_pair's_order": {"agree": 35, "disagree": 0, "too_close_to_tell": 1}, "mean_difference": 0.722, "mean_absolute_difference_as_percent_of_the_mean_size": 12.8, "mean_absolute_difference_in_changes_between_members_as_percent_of_their_mean_size": 20.3}, "optB88-vdW against rev-vdW-DF2": {"on_each_member's_sign": {"agree": 9, "disagree": 0}, "on_each_pair's_order": {"agree": 35, "disagree": 0, "too_close_to_tell": 1}, "mean_difference": -0.326, "mean_absolute_difference_as_percent_of_the_mean_size": 5.8, "mean_absolute_difference_in_changes_between_members_as_percent_of_their_mean_size": 8.0}, "RPBE against rev-vdW-DF2": {"on_each_member's_sign": {"agree": 9, "disagree": 0}, "on_each_pair's_order": {"agree": 32, "disagree": 2, "too_close_to_tell": 2}, "mean_difference": 4.94, "mean_absolute_difference_as_percent_of_the_mean_size": 87.2, "mean_absolute_difference_in_changes_between_members_as_percent_of_their_mean_size": 42.7}}}]}